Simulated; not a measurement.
{"formula": "MoO3", "space_group": "Pc", "property": "effective masses", "method": {"name": "r²SCAN+rVV10 without spin–orbit coupling or phonons, as the bare bands' conductivity masses, averaged over each edge's carriers at 300 K", "program": "The DFT code and BoltzTraP2 26.3.1", "known_error": "In our tests against HSE06 with spin–orbit coupling, r²SCAN's mean masses were 8% off for the electrons of 12 semiconductors and 13% off for the holes of nine, which were mostly too light."}, "notes": ["The layers lie in the bc plane.", "A carrier's mass is the harmonic mean over directions.", "The distance to the next band is the least at one k-point, among the states within 0.1 eV of the edge.", "Values are capped at 50 mₑ. A heavier mass is only rough, and the interpolation's noise can make it far too light.", "Coordinates of k are in the reciprocal axes of the conventional cell.", "The remaining notes are on the crystal's structure and ground state.", "The gap in r²SCAN+rVV10 is typically 20 to 30% too narrow, by our tests."], "caution": "The crystal's structure or ground state is in some doubt; see the notes after the results.", "structure": {"cell": {"a": 8.181, "b": 4.887, "c": 5.328, "beta": 108.12}, "sites": [["Mo", "2a", 0, 0.2286, 0], ["Mo", "2a", 0.5009, 0.2693, 0.7111], ["O", "2a", 0.1972, 0.0832, 0.0931], ["O", "2a", 0.3978, 0.507, 0.939], ["O", "2a", 0.5168, 0.0232, 1.016], ["O", "2a", 0.7051, 0.3889, 0.8134], ["O", "2a", 0.8939, 0.0226, 0.1845], ["O", "2a", 1.023, 0.4658, 0.7001]], "relaxed_in": "r²SCAN+rVV10", "starting_structure": "a calculated one from the Materials Project"}, "values": {"electron_mass_mₑ": 1.1, "electron_masses_by_direction_mₑ": {"along c": 0.57, "along b": 1.0, "normal to the bc plane": "over 50"}, "electron_mass_within_layers_mₑ": 0.72, "electron_density_of_states_mass_mₑ": 2.1, "effective_density_of_conduction_states_at_300_K_per_cm3": 7.7e+19, "conduction_bottom_at": "Γ", "distance_to_the_next_conduction_band_eV": 0.63, "hole_mass_mₑ": 2.4, "hole_masses_by_direction_mₑ": {"along c": 1.4, "along b": 2.1, "normal to the bc plane": "over 50"}, "hole_mass_within_layers_mₑ": 1.6, "hole_density_of_states_mass_mₑ": 4.0, "effective_density_of_valence_states_at_300_K_per_cm3": 2e+20, "valence_top_at": "zone-boundary point k = (0.5, 0, 0)", "distance_to_the_next_valence_band_eV": 0.49}, "ground_state": {"method": "r²SCAN+rVV10", "program": "dft", "energy_above_hull_meV_per_atom": 81, "magnetic_order": "none"}, "notes_on_the_results": {"notes": ["Electrons, whose edge lies at Γ: 0.57 mₑ along c, 1.00 along b and 110 normal to the bc plane, with a harmonic mean of 1.08. Within the layers the mass runs from 0.57 mₑ along c to 1.00 along b, with a harmonic mean of 0.72. Their density-of-states mass, with all bands and valleys, is 2.11 mₑ. At the edge's own wavevector, the next band lies 0.68 eV higher. Among the states within 0.1 eV of the edge, that vertical distance falls to about 0.63 eV.", "The valence band comes within 0.02 eV of its top at Γ too.", "Holes, whose edge lies at the zone-boundary point k = (0.5, 0, 0): 1.36 mₑ along c, 2.06 along b and 290 normal to the bc plane, with a harmonic mean of 2.45. Within the layers the mass runs from 1.36 mₑ along c to 2.06 along b, with a harmonic mean of 1.64. Their band comes within 0.02 eV of that edge at Γ, where the gap counts as direct. Their density-of-states mass, with all bands and valleys, is 3.95 mₑ. At the edge's own wavevector, the next band lies 0.50 eV lower. Among the states within 0.1 eV of the edge, that vertical distance falls to about 0.49 eV.", "The remaining notes are on the crystal's structure and ground state.", "The crystal's relaxation moved far from the starting structure.", "Started from a learned potential's guess instead, DFT relaxes the crystal into another form, with space group Pc and 12.95 Å³ per atom, which is 64 meV per atom lower.", "The crystal lies 81 meV per atom above another structure of this formula, in space group P2_1/c.", "Another structure of this formula, a measured one (COD 9014987) in space group Pnma, lies 57 meV per atom below the crystal."]}, "run_times": {"this_property": ["r²SCAN+rVV10 single point with band energies, 5 runs (16 atoms, 48 k-points): from 11 s (bands at 84 k-points) to 25 s (bands at 320 k-points) on 16 vCPUs (AMD EPYC), summing to 93 s.", "BoltzTraP2, band interpolation and Boltzmann transport (16 atoms, 3 bands, 522 irreducible k-points): 5 s on 4 vCPUs (Intel Xeon).", "Together these used 25 vCPU-minutes."]}}